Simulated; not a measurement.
{"formula": "CrMoF6", "space_group": "R-3", "property": "infrared spectrum", "method": {"name": "r²SCAN+U (U = 1 eV on Cr and 2.7 eV on Mo), from the harmonic vibrations at Γ and the Born charges, with those charges from Berry phases, and with the electronic permittivity in HSE06", "program": "dft", "known_error": "In our tests of r²SCAN on 200 measured infrared and Raman lines of 41 crystals, half of the frequencies were within 1.6% and nine in ten within 7%, soft ones worst, but no intensity was compared with a measurement; none of those tests was on a magnet."}, "notes": ["In our tests HSE06's electronic permittivity was 5% below the measured one in MnO, and 7 to 25% below PBEsol+U's in four oxides.", "By symmetry, the optical modes are 3Ag + 3Eg, seen in Raman spectra alone; and 4Au + 4Eu, seen in infrared spectra alone.", "Only a few kinds of bond are examined in naming a mode's motion, so it may also stretch others.", "The magnetic order has less symmetry than the atoms, and the modes are averaged over its domains, so any splitting that it causes is left out.", "The lines are at their harmonic, transverse frequencies. Stability away from Γ wasn't calculated. Intensities are areas, averaged over directions and for a mole of the formula as it's written. A relative one has the largest as 100, and is null where symmetry forbids the line. Brackets give the direction of the field that is absorbed. Only the main shares of the kinetic energy are given.", "The remaining notes are on the crystal's structure and ground state.", "The gap in r²SCAN+U may be too narrow, but a U on Mo or W can also open a gap in a crystal that is really a metal.", "r²SCAN+U can choose the wrong magnetic order, or give one to a crystal that really has none."], "structure": {"cell": {"a": 5.067, "c": 13.883}, "sites": [["Cr", "3a", 0, 0, 0], ["Mo", "3b", 0, 0, 0.5], ["F", "18f", 0.0156, 0.3725, 0.7467]], "relaxed_in": "r²SCAN+U (U = 1 eV on Cr and 2.7 eV on Mo)", "starting_structure": "a calculated one from the Materials Project"}, "values": {"infrared_active_lines": 8, "strongest_line_cm-1": 514, "its_intensity_km_per_mol": 1702, "total_intensity_km_per_mol": 3109, "highest_polar_longitudinal_frequency_cm-1": 681, "lines": [{"frequency_cm-1": 141, "symmetry": "Eg", "relative_intensity": null, "raman_active": true, "kinetic_energy": "F 100%"}, {"frequency_cm-1": 197, "symmetry": "Eu (⊥ c)", "relative_intensity": 1, "raman_active": false, "kinetic_energy": "F 92%"}, {"frequency_cm-1": 216, "symmetry": "Au (∥ c)", "relative_intensity": 2, "raman_active": false, "kinetic_energy": "F 70%, Mo 28%"}, {"frequency_cm-1": 237, "symmetry": "Ag", "relative_intensity": null, "raman_active": true, "kinetic_energy": "F 100%"}, {"frequency_cm-1": 243, "symmetry": "Eu (⊥ c)", "relative_intensity": 4, "raman_active": false, "kinetic_energy": "F 49%, Mo 29%, Cr 23%"}, {"frequency_cm-1": 263, "symmetry": "Ag", "relative_intensity": null, "raman_active": true, "kinetic_energy": "F 100%"}, {"frequency_cm-1": 265, "symmetry": "Au (∥ c)", "relative_intensity": 4, "raman_active": false, "kinetic_energy": "F 81%, Cr 18%"}, {"frequency_cm-1": 297, "symmetry": "Eg", "relative_intensity": null, "raman_active": true, "kinetic_energy": "F 100%"}, {"frequency_cm-1": 397, "symmetry": "Au (∥ c)", "relative_intensity": 2, "raman_active": false, "kinetic_energy": "F 36%, Cr 33%, Mo 31%"}, {"frequency_cm-1": 399, "symmetry": "Eu (⊥ c)", "relative_intensity": 9, "raman_active": false, "kinetic_energy": "F 44%, Cr 32%, Mo 24%"}, {"frequency_cm-1": 514, "symmetry": "Eu (⊥ c)", "relative_intensity": 100, "raman_active": false, "kinetic_energy": "F 72%, Cr 25%", "motion": "stretches Cr–F"}, {"frequency_cm-1": 514, "symmetry": "Au (∥ c)", "relative_intensity": 60, "raman_active": false, "kinetic_energy": "F 70%, Cr 28%", "motion": "stretches Cr–F"}, {"frequency_cm-1": 526, "symmetry": "Eg", "relative_intensity": null, "raman_active": true, "kinetic_energy": "F 100%", "motion": "stretches Cr–F"}, {"frequency_cm-1": 629, "symmetry": "Ag", "relative_intensity": null, "raman_active": true, "kinetic_energy": "F 100%", "motion": "stretches Cr–F"}]}, "ground_state": {"method": "r²SCAN+U", "program": "dft", "energy_above_hull_meV_per_atom": 0, "magnetic_order": "ferrimagnetic"}, "notes_on_the_results": {"notes": ["The Born charges, as means over directions and each element's atoms, are 3.52 for Cr, 3.57 for Mo and −1.18 for F. A line's dipole needn't follow from the mean Born charges, since their principal values run from −2.43 to −0.50 for F.", "The remaining notes are on the crystal's structure and ground state.", "The crystal's relaxation began in space group P-1 with 8 atoms in the primitive cell, and ended within 0.03 Å of the higher symmetry of space group R-3."]}, "run_times": {"this_property": ["r²SCAN+U finite-difference Γ-point phonons with their ground state (8 atoms, 108 k-points, spin-polarised): 4.9 min on 16 vCPUs (AMD EPYC).", "r²SCAN+U single point with Berry-phase polarisation, 25 runs (8 atoms, 5×5×5 k-mesh, spin-polarised): 49 to 75 s each on 4 vCPUs (AMD EPYC), summing to 28 min.", "HSE06 single point (8 atoms, 3×3×3 k-mesh, spin-polarised): 12 s on 16 vCPUs (AMD EPYC).", "HSE06 DFPT permittivity and Born charges with their ground state (8 atoms, 3×3×3 k-mesh, 4×4×4 k-mesh for the field's response in a reduced basis, 384-point k-mesh for the sum of the electric susceptibility, 3×3×3 k-mesh for the exact exchange in that response, spin-polarised): 28 min on 16 vCPUs (AMD EPYC).", "Together these used 11 vCPU-hours."]}}